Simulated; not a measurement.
{"formula": "Nb8PdGe2Sb4", "space_group": "I-42m", "property": "Mössbauer parameters", "of": {"nucleus": "121Sb"}, "method": {"name": "r²SCAN", "program": "dft", "known_error": "In our tests its isomer shifts missed 16 measured ones by 0.5 mm/s on average, and its quadrupole couplings missed 83 measured ones of various elements, three of them Sb's, by 10% in the median."}, "notes": ["The parameters are for atoms at rest. Velocities are for the γ ray of 37.13 keV. The coupling is eQVzz, for the ground level's tabulated quadrupole moment Q of −543 mb (Stone, IAEA, INDC(NDS)-0833, 2021).", "The isomer shift is against InSb, from the density at the nucleus by a straight line that is fitted to the measured shifts of 16 sites. In our tests that line put InSb itself at +0.47 mm/s, and not at zero. How well it ranks similar crystals hasn't been tested.", "Spin–orbit coupling is left out, which can move the gradients at and beside Sb. In our tests it moved some heavy elements' by next to nothing, and Bi's in Bi₂Se₃ by over half."], "structure": {"cell": {"a": 10.525, "c": 5.04}, "sites": [["Nb", "16j", 0.0819, 0.2884, 0.2444], ["Pd", "2a", 0, 0, 0], ["Ge", "4c", 0, 0.5, 0], ["Sb", "8i", 0.1521, 0.1521, 0.7267]], "relaxed_in": "r²SCAN", "starting_structure": "a calculated one, made by putting other elements into a structure from the Materials Project or the Crystallography Open Database and relaxing it with the learned potential PET-OMat"}, "values": {"sites": {"Sb": {"isomer_shift_mm_per_s": 2.43, "quadrupole_coupling_mm_per_s": -2.53, "Vzz_1e21_V_per_m2": 5.76, "asymmetry": 0.36, "Vzz_axis": "along c"}}}, "ground_state": {"method": "r²SCAN", "program": "dft", "energy_above_hull_meV_per_atom": 19, "magnetic_order": "none"}, "notes_on_the_results": {"notes": ["By Löwdin's projections, Sb's valence shell holds 1.42 s and 3.53 p electrons, of which the p orbital along the axis of Vzz holds 1.17 electrons, and the two across it 1.18 each on average. These counts move charge from anions to cations, so they compare only between sites with like neighbours, and to about 0.03 electron. In our tests an imbalance of under 0.2 electron followed the gradient poorly. In a few test crystals an s electron was worth about −19 mm/s of shift, and a p electron +1."]}, "run_times": {"this_property": ["r²SCAN single point with electric field gradients (15 atoms, 648 k-points): 13 s on 16 vCPUs (AMD EPYC).", "r²SCAN single point with electric field gradients (15 atoms, 320 k-points): 71 s on 4 vCPUs (Intel Xeon).", "r²SCAN single point (15 atoms, 320 k-points): 90 s on 4 vCPUs (Intel Xeon).", "Together these used 14 vCPU-minutes."]}}